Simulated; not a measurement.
{"formula": "SiC", "space_group": "R3m", "property": "dielectric response", "method": {"name": "r²SCAN perturbation theory, at 0 K", "program": "dft", "known_error": "In our tests against measurements, in r²SCAN, electronic permittivities of main-group and closed-shell compounds were typically 4% too high (65 crystals), and static ones under 20 were 4% off (85, mostly measured at room temperature)."}, "notes": ["The indices and the reflectance, at normal incidence, hold well below the gap and above the vibrations, and the polarisability is by Clausius and Mossotti's relation. A single permittivity is a mean over directions, and the single index and the reflectance follow from the mean electronic permittivity. The principal indices are listed lowest first, and the birefringence is their spread.", "Tensors have x along a and y in the plane of a and b, and a Born tensor is that of the atom at its site's listed position, with a row for each direction of the field. An element's sites are numbered in the structure's order.", "The listed frequencies are harmonic, at Γ and transverse, with each degenerate set given once. Stability away from Γ wasn't calculated.", "The static permittivity is for a cell that keeps its shape, so it leaves out any part from a piezoelectric strain.", "The remaining notes are on the crystal's structure and ground state.", "The gap in r²SCAN is typically 20 to 30% too narrow, by our tests."], "caution": "Some of these results are doubtful; see the notes after them.", "values": {"static_permittivity": 9.95, "electronic_permittivity": 6.62, "ionic_permittivity": 3.33, "refractive_index": 2.57, "principal_refractive_indices": [2.557, 2.557, 2.603], "birefringence": 0.046, "reflectance_below_the_gap": 0.194, "electronic_polarisability_Å3_per_formula_unit": 3.22, "static_permittivity_tensor": [[9.77, 0, 0], [0, 9.77, 0], [0, 0, 10.3]], "electronic_permittivity_tensor": [[6.54, 0, 0], [0, 6.54, 0], [0, 0, 6.77]], "born_charges_e": [{"site": "Si1", "mean": 2.75, "tensor": [[2.72, 0, 0], [0, 2.72, 0], [0, 0, 2.81]]}, {"site": "Si2", "mean": 2.77, "tensor": [[2.7, 0, 0], [0, 2.7, 0], [0, 0, 2.91]]}, {"site": "Si3", "mean": 2.78, "tensor": [[2.7, 0, 0], [0, 2.7, 0], [0, 0, 2.92]]}, {"site": "Si4", "mean": 2.78, "tensor": [[2.7, 0, 0], [0, 2.7, 0], [0, 0, 2.92]]}, {"site": "Si5", "mean": 2.77, "tensor": [[2.7, 0, 0], [0, 2.7, 0], [0, 0, 2.91]]}, {"site": "Si6", "mean": 2.68, "tensor": [[2.7, 0, 0], [0, 2.7, 0], [0, 0, 2.65]]}, {"site": "Si7", "mean": 2.68, "tensor": [[2.7, 0, 0], [0, 2.7, 0], [0, 0, 2.64]]}, {"site": "Si8", "mean": 2.68, "tensor": [[2.69, 0, 0], [0, 2.69, 0], [0, 0, 2.64]]}, {"site": "Si9", "mean": 2.68, "tensor": [[2.7, 0, 0], [0, 2.7, 0], [0, 0, 2.65]]}, {"site": "C1", "mean": -2.74, "tensor": [[-2.69, 0, 0], [0, -2.69, 0], [0, 0, -2.83]]}, {"site": "C2", "mean": -2.72, "tensor": [[-2.68, 0, 0], [0, -2.68, 0], [0, 0, -2.81]]}, {"site": "C3", "mean": -2.73, "tensor": [[-2.68, 0, 0], [0, -2.68, 0], [0, 0, -2.82]]}, {"site": "C4", "mean": -2.73, "tensor": [[-2.68, 0, 0], [0, -2.68, 0], [0, 0, -2.81]]}, {"site": "C5", "mean": -2.73, "tensor": [[-2.71, 0, 0], [0, -2.71, 0], [0, 0, -2.79]]}, {"site": "C6", "mean": -2.73, "tensor": [[-2.72, 0, 0], [0, -2.72, 0], [0, 0, -2.75]]}, {"site": "C7", "mean": -2.73, "tensor": [[-2.72, 0, 0], [0, -2.72, 0], [0, 0, -2.74]]}, {"site": "C8", "mean": -2.73, "tensor": [[-2.72, 0, 0], [0, -2.72, 0], [0, 0, -2.74]]}, {"site": "C9", "mean": -2.73, "tensor": [[-2.72, 0, 0], [0, -2.72, 0], [0, 0, -2.75]]}], "infrared_active_frequencies_cm-1": [103, 104, 185, 189, 193, 194, 241, 243, 268, 268, 367, 371, 510, 513, 600, 602, 769, 770, 774, 776, 786, 787, 789, 796, 797, 800, 852, 853, 892, 893, 932, 938, 962, 963], "permittivity_that_each_adds": [0.0, 0.0, 0.0, 0.0, 0.0, 0.0, 0.0, 0.0, 0.0, 0.0, 0.0, 0.0, 0.0, 0.0, 0.0, 0.0, 0.0, 0.0, 0.0, 0.0, 0.0, 1.18, 0.0, 0.0, 0.02, 2.13, 0.0, 0.0, 0.0, 0.0, 0.0, 0.0, 0.0, 0.0], "other_optical_frequencies_cm-1": [], "highest_polar_longitudinal_frequency_cm-1": 978}, "measured": ["Measured on SiC (α): electronic permittivity 6.7 (from n squared).", "Measured on SiC (3C, F-43m): electronic permittivity 6.52 (index squared extrapolated to zero photon energy, refractive index extrapolation).", "Measured on SiC (phase not stated): electronic permittivity 6.52 (300 K).", "Measured on SiC (3C (zinc blende), F-43m): highest zone-centre phonon 797.5 cm⁻¹ (292 K, FTIR reflectance).", "Measured on SiC (3-layer polytype, F-43m): highest zone-centre phonon 795 cm⁻¹ (Raman).", "Measured on SiC (phase not stated): refractive index 2.62 (at 690 nm, 298 K).", "Measured on SiC (4H, P63mc): refractive index 2.698 (at 498 nm).", "Measured on SiC (wurtzite, P63mc): refractive index 2.654.", "Measured on SiC (phase not stated): size of the birefringence 0.043 (visible).", "Measured on SiC (α (4H or 6H)): size of the birefringence 0.043 (single crystal, at 589 nm).", "Measured on SiC (α, P63mc): static permittivity 9.7 (298 K).", "Measured on SiC (cubic): static permittivity 9.72 (298 K, from infrared).", "Measured on SiC (phase not stated, 6-layer polytype): static permittivity 9.7 (given for both 3C and 6H polytypes).", "Measured on SiC (β, F-43m): zone-centre LO phonon 976 cm⁻¹.", "Measured on SiC (cubic, F-43m): zone-centre LO phonon 972 cm⁻¹."], "structure": {"cell": {"a": 3.078, "c": 68.004}, "sites": [["Si", "3a", 0, 0, 0], ["Si", "3a", 0, 0, 0.0741], ["Si", "3a", 0, 0, 0.1482], ["Si", "3a", 0, 0, 0.2223], ["Si", "3a", 0, 0, 0.2963], ["Si", "3a", 0, 0, 0.4445], ["Si", "3a", 0, 0, 0.5926], ["Si", "3a", 0, 0, 0.7037], ["Si", "3a", 0, 0, 0.8519], ["C", "3a", 0, 0, 0.0278], ["C", "3a", 0, 0, 0.1019], ["C", "3a", 0, 0, 0.1759], ["C", "3a", 0, 0, 0.25], ["C", "3a", 0, 0, 0.3241], ["C", "3a", 0, 0, 0.4723], ["C", "3a", 0, 0, 0.6205], ["C", "3a", 0, 0, 0.7316], ["C", "3a", 0, 0, 0.8797]], "relaxed_in": "r²SCAN", "starting_structure": "a measured one from the Crystallography Open Database"}, "ground_state": {"method": "r²SCAN", "program": "dft", "energy_above_hull_meV_per_atom": 0, "magnetic_order": "none"}, "notes_on_the_results": {"notes": ["The k-mesh may be coarse for the vibrations. It wasn't refined further, since a small error in their forces would change the static permittivity by under 4%.", "Of the 3.33 that the ions add to the mean permittivity, 2.13 comes from the vibration at 800 cm⁻¹ (kinetic energy 70% C and 30% Si) and 1.18 from that at 787 cm⁻¹ (70% C and 30% Si). The polar vibrations' mean frequency, weighted by what each adds and taken over inverse squares, is 796 cm⁻¹.", "The lowest optical vibration's kinetic energy is 71% Si and 29% C, and the highest one's 71% C and 29% Si."]}, "run_times": {"this_property": ["r²SCAN DFPT Γ-point phonons, permittivity and Born charges with their ground state (18 atoms, 64 k-points, further k-points of its own for the field's response): 91 s on 4 vCPUs (Intel Xeon 6975P-C)."]}}